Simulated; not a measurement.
{"formula": "C20H22N2O10S2Zn", "space_group": "C2/m", "property": "orbital make-up of the electronic states", "method": {"name": "r²SCAN+rVV10, with Löwdin's projections of the states", "program": "our DFT code", "known_error": "In our tests on 61 crystals, our DFT code and VASP agreed within 0.05 eV on a centre and 1 point on a share nine times in ten, but another choice of orbitals often changes a share by 10 to 60% of itself, and typically moves a centre by 0.1 eV, or by 0.3 for an early metal's d and 0.7 for a metal's p."}, "notes": ["Our DFT code projects the states on free atoms' orbitals, made orthogonal by Löwdin's method, and our own script averages over energy, so counts and shares are approximate.", "A shell's centre is the mean energy of the middle 80% of its filled states, over all its element's atoms, and its marks are the means around their 10% and 90% points. Its count includes its share of the bonds, so a formally empty shell has one too.", "In our tests against measurement (in arXiv:1505.05245 and arXiv:2007.11150), r²SCAN put the d states of Zn and Cd 1.6 to 3.2 eV too high.", "Energies are from the valence-band top, and states are counted down to −12 eV, or −17 for Zn 3d. A shell may have gaps between its marks, so its centre is a mean and needn't be a level. Weight in a distant band can pull a mark far out, and the centre too.", "The shares of the highest filled and the lowest empty state are means over any states that are degenerate with them. Those within 0.3 eV can differ, since a flatter band nearby can outweigh that state.", "The rest of the states lies in shells that aren't named, such as most elements' outer s, or in no orbital, as between the atoms. Most metals' empty p shells aren't projected on, so their neighbours' counts and shares take in part of that weight.", "The remaining notes are on the crystal's structure and ground state.", "The gap in r²SCAN+rVV10 is typically 20 to 30% too narrow, by our tests."], "caution": "Some of these results are doubtful; see the notes after them.", "values": {"filled_shells": {"N 2p": {"electrons_per_atom": 3.7, "centre_eV": -4.46, "lower_mark_eV": -9.7, "upper_mark_eV": -0.9}, "H 1s": {"electrons_per_atom": 0.6, "centre_eV": -6.14, "lower_mark_eV": -9.7, "upper_mark_eV": -3.2}, "Zn 3d": {"electrons_per_atom": 10.0, "centre_eV": -4.03, "lower_mark_eV": -5.5, "upper_mark_eV": -1.9}, "C 2p": {"electrons_per_atom": 2.8, "centre_eV": -4.78, "lower_mark_eV": -9.8, "upper_mark_eV": -0.9}, "O 2p": {"electrons_per_atom": 5.0, "centre_eV": -3.63, "lower_mark_eV": -7.5, "upper_mark_eV": -1.2}, "S 3p": {"electrons_per_atom": 1.5, "centre_eV": -6.86, "lower_mark_eV": -10.5, "upper_mark_eV": -4.4}}, "shares_within_0.3_eV_of_the_valence_band_top_percent": {"C 2p": 93, "O 2p": 6, "the rest": 1}, "shares_within_0.3_eV_of_the_conduction_band_bottom_percent": {"C 2p": 72, "N 2p": 23, "O 2p": 1, "the rest": 3}, "shares_of_the_highest_filled_state_percent": {"C 2p": 96, "O 2p": 3}, "shares_of_the_lowest_empty_state_percent": {"C 2p": 70, "N 2p": 26, "the rest": 3}}, "structure": {"cell": {"a": 14.845, "b": 6.912, "c": 11.263, "beta": 109.03}, "sites": [["N", "4i", -0.0007, 0, 0.1851], ["H", "4i", 0.1476, 0, 0.8677], ["H", "4i", 0.1465, 0, 0.2585], ["H", "4i", 0.1535, 0, 0.6543], ["H", "4i", 0.1535, 0, 0.4778], ["H", "4i", 0.3026, 0, 0.4322], ["H", "4i", 0.3259, 0, 0.6594], ["H", "4i", 0.4871, 0, 0.8135], ["H", "8j", 0.1143, 0.313, 0.9909], ["H", "8j", 0.1666, 0.2093, 0.1161], ["Zn", "2a", 0, 0, 0], ["C", "4i", 0.0001, 0, 0.5656], ["C", "4i", 0.0821, 0, 0.7885], ["C", "4i", 0.0812, 0, 0.2815], ["C", "4i", 0.0846, 0, 0.6668], ["C", "4i", 0.0846, 0, 0.4053], ["C", "4i", 0.3737, 0, 0.4996], ["C", "4i", 0.3866, 0, 0.6258], ["C", "4i", 0.443, 0, 0.3253], ["C", "4i", 0.4528, 0, 0.4555], ["C", "4i", 0.4787, 0, 0.7143], ["O", "4i", 0.3453, 0, 0.0878], ["O", "8j", 0.1035, 0.2263, 0.0533], ["O", "8j", 0.2206, 0.3245, 0.7721], ["S", "4i", 0.3282, 0, 0.2091]], "relaxed_in": "r²SCAN+rVV10", "starting_structure": "a measured one from the Crystallography Open Database"}, "ground_state": {"method": "r²SCAN+rVV10", "program": "our DFT code", "energy_above_hull_meV_per_atom": 187, "magnetic_order": "none"}, "notes_on_the_results": {"notes": ["What a shell has below the lowest energy that is counted, as in the 2s bands of N, O and F, is left out, so its count can be short. That limit may run through a band here, so the marks and centres of S 3p may depend on it.", "The remaining notes are on the crystal's structure and ground state.", "Its volume ends 6% smaller and its cell's b ends 7% shorter than in the measured structure from which it began. The calculation leaves out thermal and zero-point expansion."]}, "run_times": {"this_property": ["Our DFT code, r²SCAN+rVV10 single point with density of states (57 atoms, 48 k-points, 486-point k-mesh for the density of states): 96 s on 16 vCPUs (AMD EPYC)."]}}